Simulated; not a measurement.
{"formula": "Fe5Si3", "space_group": "Cmmm", "property": "relaxed structure and formation energy", "method": {"name": "r²SCAN", "program": "dft", "known_error": "On magnetic metals in our tests, it missed measured formation enthalpies by 0.08 eV per atom and volumes by 2% on average. Its competing phases and elements may have used one too. Put on one zero, their energies agreed within 0.13 meV per atom in nine of ten, but about one magnetic run in fifty ended in another state."}, "notes": ["A learned potential took the relaxation's first steps, and DFT finished it. No distortion of lower symmetry was looked for, except any that an order of spins or orbitals brings, so the crystal may be unstable against one.", "The hull is built from a list of measured and predicted phases of these elements, in the same method. Most of those were relaxed by a learned potential and then loosely by DFT, which in a few left the potential's cell as it was.", "In our tests the cohesive energies of 22 transition metals missed by 0.4 eV per atom on average, and a compound carries its elements' errors in proportion.", "The states at the Fermi level are averaged over about 0.1 eV.", "A label such as Fe1 counts that element's sites, in the structure's order.", "The formation energy is relative to ferromagnetic bcc Fe and diamond Si.", "r²SCAN puts the magnetic metals Cr, Fe and Co too low in energy beside many of their compounds, so one that has been made can seem unstable, most of all where that element is among its competing phases. In our tests, the formation energies of CoSb, Co₂P, Zr₂Co, HfCo₂, FeGe, FeSi and Cr₃Si lay about 0.1 to 0.2 eV per atom above measured ones, but those of Pt's alloys with Cr or Fe (CrPt₃, FePt, FePt₃ and Fe₃Pt) lay about as far below.", "r²SCAN can give a metal moments that are too large, or that the real one lacks, and can choose the wrong order."], "structure": {"cell": {"a": 5.525, "b": 7.798, "c": 3.872}, "sites": [["Fe", "2a", 0, 0, 0], ["Fe", "4e", 0.25, 0.25, 0], ["Fe", "4h", 0.2584, 0, 0.5], ["Si", "2b", 0.5, 0, 0], ["Si", "4j", 0, 0.2431, 0.5]], "relaxed_in": "r²SCAN", "before_relaxation": {"source": "a calculated one from the Alexandria database", "space_group": "Cmmm", "cell": {"a": 5.548, "b": 7.866, "c": 3.912}, "sites": [["Fe", "2a", 0, 0, 0], ["Fe", "4e", 0.25, 0.25, 0], ["Fe", "4h", 0.2599, 0, 0.5], ["Si", "2b", 0.5, 0, 0], ["Si", "4j", 0, 0.2411, 0.5]]}}, "values": {"formation_energy_eV_per_atom": -0.208, "energy_above_hull_meV_per_atom": 38, "cohesive_energy_eV_per_atom": 4.87, "band_gap_eV": 0.0, "states_at_fermi_level_per_eV_per_atom": 0.24, "unenhanced_sommerfeld_coefficient_mJ_per_K2_per_mol_of_atoms": 0.56, "density_g_per_cm3": 7.24, "volume_Å3_per_atom": 10.43, "magnetic_order": "antiferromagnetic", "kind_of_order_is_decided_in_this_method": true, "net_moment_μB_per_formula_unit": 0.0, "dimensions_of_bonding": 3, "is_polar": false, "nearest_neighbours_Å": {"Fe–Si": 2.35, "Fe–Fe": 2.39}, "neighbours": {"Fe1": "8 Fe (4 at 2.39 and 4 at 2.41 Å) and 6 Si (4 at 2.71 and 2 at 2.76 Å)", "Fe2": "6 Si (4 at 2.38 and 2 at 2.39 Å) and 8 Fe (2 at 2.39, 4 at 2.75 and 2 at 2.76 Å)", "Fe3": "6 Si (2 at 2.35, 2 at 2.37 and 2 at 2.41 Å) and 8 Fe at 2.41 to 2.86 Å", "Si1": "10 Fe (4 at 2.35, 4 at 2.39 and 2 at 2.76 Å) and 4 Si at 2.79 Å", "Si2": "10 Fe (8 at 2.37 to 2.41 and 2 at 2.71 Å) and 4 Si (2 at 2.76 and 2 at 2.79 Å)"}, "lowest_mixture_of_other_formulas": [{"formula": "Fe3Si", "space_group": "Pm-3n", "share_of_atoms": 0.5, "formation_energy_eV_per_atom": -0.217, "structure_is_from": "our own calculations"}, {"formula": "FeSi", "space_group": "P2_13", "share_of_atoms": 0.5, "formation_energy_eV_per_atom": -0.276, "structure_is_from": "the Materials Project"}], "energy_above_that_mixture_meV_per_atom": 38}, "measured": ["Measured on Fe5Si3 (P63/mcm): band gap 0 eV (metallic, no gap).", "Measured on Fe5Si3 (hexagonal, P63/mcm): density 6.55 g/cm³.", "Measured on Fe5Si3 (Mn5Si3 type, P63/mcm): density 6.46 g/cm³.", "Measured on Fe5Si3 (P63/mcm): density 6.474 g/cm³ (X-ray).", "Measured on Fe5Si3 (P63/mcm): formation enthalpy -245 kJ/mol (298 K).", "Measured on Fe5Si3 (D8_8 (Mn5Si3 type), P63/mcm): saturation moment per atom 0.606 μB (0 K).", "Measured on Fe5Si3 (P63/mcm): volume 11.58 Å³/atom (diffraction)."], "notes_on_the_results": {"notes": ["Another structure of this formula, a measured one (COD 9009219) in space group P6_3/mcm, lies 31 meV per atom below the crystal. That structure has a formation energy of −0.239 eV per atom and 11.4 Å³ per atom, and is listed with 16 atoms in its primitive cell. On its own mesh of k-points, that structure's gap is zero in r²SCAN.", "The Fe₃Si in the mixture lies 15 meV per atom below a measured form, which is in space group Fm-3m (COD 9015475).", "The relaxed crystal is itself among the listed phases, one from Alexandria.", "Its electrons could fill whole bands, but these overlap the next by at least 1.16 eV."]}, "run_times": {"relaxation_and_ground_state": ["The learned potential PET-OMat, first guess at the structure, which DFT may not use (8 atoms): 7 s on 4 vCPUs (AMD EPYC).", "r²SCAN single point, 9 runs (8 atoms): from 12 s (96 k-points, spin-polarised) to 20 s (490 k-points, spin-polarised, light settings) on 4 vCPUs (AMD EPYC), summing to 2.5 min.", "r²SCAN single point, 13 runs (spin-polarised): from 12 s (8 atoms, 490 k-points, light settings) to 29 s (16 atoms, 256 k-points, light settings) on 16 vCPUs (AMD EPYC), summing to 3.4 min.", "r²SCAN relaxation, 6 runs (spin-polarised): from 10 s (8 atoms, 420 k-points, 2 steps) to 25 s (8 atoms, 420 k-points, 11 steps) on 16 vCPUs (AMD EPYC), summing to 1.8 min.", "r²SCAN single point, 4 runs (8 atoms, 490 k-points, spin-polarised, light settings): 59 s to 4.1 min each on 4 vCPUs (AMD EPYC), summing to 9.8 min.", "r²SCAN single point, 8 runs (spin-polarised, light settings): from 32 s (16 atoms, 256 k-points) to 2.1 min (8 atoms, 480 k-points) on 16 vCPUs (AMD EPYC), summing to 8.4 min.", "r²SCAN single point with band energies (16 atoms, 640 k-points, bands at 212 k-points, spin-polarised): 37 s on 16 vCPUs (AMD EPYC).", "Together these used 4.6 vCPU-hours."]}}